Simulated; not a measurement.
{"formula": "CdS2", "space_group": "Pa-3", "property": "band gap under pressure", "method": {"name": "r²SCAN, from cells of slightly less and more volume with the shape and atoms relaxed, at 0 K", "program": "dft", "known_error": "In our tests of r²SCAN on nine mostly stiff crystals without moments, the gap's dE/d ln V was on average 1.0 eV from the measured one and its dE/dP 7 meV per GPa, though a soft crystal's error per GPa can be many times that."}, "notes": ["The remaining notes are on the crystal's structure and ground state.", "The gap in r²SCAN is typically 20 to 30% too narrow, by our tests."], "values": {"gap_slope_with_pressure_meV_per_GPa": 16.2, "gap_slope_with_log_volume_eV": -1.08, "least_direct_gap_slope_with_log_volume_eV": -2.09, "hydrostatic_bulk_modulus_GPa": 67.0}, "structure": {"cell": {"a": 6.346}, "sites": [["Cd", "4a", 0, 0, 0], ["S", "8c", 0.4054, 0.4054, 0.4054]], "relaxed_in": "r²SCAN", "starting_structure": "a calculated one from the Materials Project"}, "ground_state": {"method": "r²SCAN", "program": "dft", "energy_above_hull_meV_per_atom": 51, "band_gap_eV": 1.59, "magnetic_order": "none"}, "notes_on_the_results": {"notes": ["With 2% less and more volume (steps of 0.02 in ln V), and the shape and atoms relaxed, the pressure changes by +1.41 and −1.27 GPa, which is a bulk modulus of 67.0 GPa.", "The r²SCAN gap changes by +20 meV when squeezed and by −24 meV when stretched, so dE/d ln V is −1.08 eV and dE/dP is 16.2 meV per GPa.", "The least direct gap changes by +40 meV when squeezed and by −43 meV when stretched, so its dE/d ln V is −2.09 eV and its dE/dP is 31.2 meV per GPa."]}, "run_times": {"this_property": ["r²SCAN relaxation in a fixed cell, 3 runs (12 atoms, 250 k-points): from 8 s (2 steps) to 9 s (3 steps) on 16 vCPUs (AMD EPYC), summing to 25 s.", "r²SCAN single point with band energies, 3 runs (12 atoms, bands at 32 k-points): from 9 s (54 k-points) to 9 s (32 k-points) on 4 vCPUs (AMD EPYC), summing to 27 s.", "Together these used 8.5 vCPU-minutes."]}}